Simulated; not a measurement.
{"formula": "Ni2PaTeO8", "space_group": "Cmmm", "property": "relaxed structure and formation energy", "method": {"name": "r²SCAN+U (U = 2.4 eV on Ni)", "program": "dft", "known_error": "On oxides and halides with a U in our tests, it missed measured formation enthalpies by 0.03 eV per atom and volumes by 1% on average."}, "notes": ["A learned potential took the relaxation's first steps, and DFT finished it. No distortion of lower symmetry was looked for, except any that an order of spins or orbitals brings, so the crystal may be unstable against one.", "The values with spin–orbit coupling rest on a further run, with no atom moved and the spins started along c. All the others leave it out. With Pa to Cm we haven't tested the coupling's effect on the formation energy against measurement, and it can differ much between functionals and between programs.", "The hull is built from a list of measured and predicted phases of these elements, in the same method. Most of those were relaxed by a learned potential and then loosely by DFT, which in a few left the potential's cell as it was.", "The energies of the metals with a U, and of O₂, F₂ and Cl₂, each have a shift that is fitted to measured formation enthalpies.", "The states at the Fermi level are averaged over about 0.1 eV.", "A label such as O1 counts that element's sites, in the structure's order.", "Our list of phases has no other structure of this formula, so none was compared.", "Few compounds of Pa have been made, so a missing competing phase is likelier than usual.", "Protactinium has no stable isotope, so this crystal is radioactive.", "r²SCAN+U can choose the wrong magnetic order, or give one to a crystal that really has none."], "caution": "Some of these results are doubtful; see the notes after them.", "values": {"formation_energy_eV_per_atom": -1.857, "energy_above_hull_meV_per_atom": 128, "band_gap_eV": 0.0, "states_at_fermi_level_per_eV_per_atom": 0.24, "unenhanced_sommerfeld_coefficient_mJ_per_K2_per_mol_of_atoms": 0.56, "density_g_per_cm3": 7.2, "volume_Å3_per_atom": 11.61, "magnetic_order": "ferromagnetic", "kind_of_order_is_decided_in_this_method": false, "net_moment_μB_per_formula_unit": 3.02, "formation_energy_with_spin_orbit_eV_per_atom": -1.862, "band_gap_with_spin_orbit_eV": 0.0, "states_at_fermi_level_with_spin_orbit_per_eV_per_atom": 0.24, "dimensions_of_bonding": 3, "is_polar": false, "nearest_neighbours_Å": {"Te–O": 1.9, "Ni–O": 1.96, "Pa–O": 2.01}, "neighbours": {"Ni": "6 O (2 at 1.96, 2 at 2.03 and 2 at 2.17 Å) [NiO₆ octahedron, uneven bonds, angles 67 to 106°]", "Pa": "6 O (2 at 2.01 and 4 at 2.26 Å, the nearest two 180° apart) [PaO₆ octahedron, uneven bonds, angles 68 to 112°]", "Te": "6 O (2 at 1.90 and 4 at 1.95 Å) [TeO₆ octahedron, angles 81 to 99°]", "O1": "1 Pa at 2.01 Å and 2 Ni at 2.17 Å", "O2": "1 Te at 1.90 Å and 2 Ni at 2.03 Å", "O3": "1 Te at 1.95 Å, 1 Ni at 1.96 Å (Te–O–Ni 132°) and 1 Pa at 2.26 Å"}, "shortest_distances_of_other_pairs_Å": {"Ni–Ni": 3.1, "Ni–Pa": 3.69}, "lowest_mixture_of_other_formulas": [{"formula": "Ni3TeO6", "space_group": "R3", "share_of_atoms": 0.417, "formation_energy_eV_per_atom": -1.263, "structure_is_from": "the Materials Project"}, {"formula": "Pa2O5", "space_group": "R-3m", "share_of_atoms": 0.292, "formation_energy_eV_per_atom": -3.954, "structure_is_from": "our own calculations"}, {"formula": "NiTeO4", "space_group": "P2_1/c", "share_of_atoms": 0.25, "formation_energy_eV_per_atom": -1.219, "structure_is_from": "the Materials Project"}, {"formula": "O2", "share_of_atoms": 0.042}], "energy_above_that_mixture_meV_per_atom": 128}, "structure": {"cell": {"a": 6.439, "b": 6.448, "c": 6.714}, "sites": [["Ni", "4k", 0, 0, 0.2695], ["Pa", "2b", 0.5, 0, 0], ["Te", "2c", 0.5, 0, 0.5], ["O", "4g", 0.1873, 0, 0], ["O", "4h", 0.2051, 0, 0.5], ["O", "8n", 0, 0.3041, 0.2792]], "relaxed_in": "r²SCAN+U (U = 2.4 eV on Ni)", "before_relaxation": {"source": "a calculated one from the Alexandria database", "space_group": "Cmmm", "cell": {"a": 6.525, "b": 6.649, "c": 6.712}, "sites": [["Ni", "4k", 0, 0, 0.2657], ["Pa", "2b", 0.5, 0, 0], ["Te", "2c", 0.5, 0, 0.5], ["O", "4g", 0.1884, 0, 0], ["O", "4h", 0.2053, 0, 0.5], ["O", "8n", 0, 0.3066, 0.2778]]}}, "notes_on_the_results": {"notes": ["Through its 6 O, Ni shares edges with 2 Ni, and corners with 4 Pa and 4 Te. Through its 6 O, Pa shares edges with 2 Te, and corners with 8 Ni. Through its 6 O, Te shares edges with 2 Pa, and corners with 8 Ni.", "The formation energy is relative to Ni's fitted energy, tetragonal Pa, trigonal Te and O₂'s fitted energy.", "The magnetic order is undecided, since the lowest states are too close to rank with confidence.", "Occupations of the d shells' natural orbitals, out of 1 for each spin, with U = 2.4 eV on Ni: Ni, majority 1.00 × 2, 0.99, 0.98, 0.92 and minority 1.00, 0.99 × 2, 0.17, 0.14.", "The electrons with a U may settle in several states, and this is the lowest that a search found in this cell.", "Its Fermi level lies about 0.5 eV below a gap of about 2.1 eV, with 1 hole between them for every 12 atoms.", "The crystal comes out as a metal with its U, which suits insulators: a U favours moments, and an order of charges or orbitals that would open a gap can be missed."]}, "run_times": {"relaxation_and_ground_state": ["The learned potential PET-OMat, first guess at the structure, which DFT may not use (12 atoms): 12 s on 4 vCPUs (AMD EPYC).", "r²SCAN+U single point, 10 runs (12 atoms): from 6 s (150 k-points, light settings) to 60 s (150 k-points, spin-polarised, light settings) on 4 vCPUs, summing to 4.5 min.", "r²SCAN+U single point, 14 runs (spin-polarised): from 20 s (24 atoms, 75 k-points, light settings) to 68 s (24 atoms, 392 k-points) on 16 vCPUs (Intel Xeon), summing to 9.0 min.", "r²SCAN+U search for the lowest filling of the orbitals, 2 runs (12 atoms, 32 k-points, spin-polarised, light settings): 15 s to 2.0 min each on 4 vCPUs (Intel Xeon).", "r²SCAN+U relaxation, 4 runs (spin-polarised): from 2.0 min (24 atoms, 128 k-points, 6 steps) to 4.1 min (24 atoms, 392 k-points, 5 steps) on 16 vCPUs (Intel Xeon), summing to 11 min.", "r²SCAN+U single point with band energies, 2 runs (12 atoms, 784 k-points, spin-polarised): 62 s (bands at 260 k-points) and 69 s (bands at 4 k-points) on 16 vCPUs (Intel Xeon).", "r²SCAN+U single point with density of states (12 atoms, 245 k-points, 1,960-point k-mesh for the density of states, spin-polarised): 17 s on 16 vCPUs (AMD EPYC).", "r²SCAN+U+SOC single point with density of states (12 atoms, 245 k-points, 1,960-point k-mesh for the density of states): 3.8 min on 16 vCPUs (Intel Xeon).", "Together these used 7.4 vCPU-hours."]}}